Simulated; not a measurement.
{"material": "amorphous SiO₂/largely crystalline HfO₂ with an oxide layer of C", "family": "dipole layers between amorphous silica and largely crystalline hafnia", "design": {"dopant": "C", "codopant": null, "share": 50}, "added_cations_1e14_per_cm2": {"C": 7.26}, "method": "Learned potentials made this structure. NEP89 quenched the two films, and PET-MAD relaxed them, and then, with every mass set to 25 u, melted the middle of the stack at 5000 K, held it at 3200 K for 4.5 ps, cooled it to 1400 K in 9 ps and then to 100 K, and relaxed it. r²SCAN at 500 eV (PAW, Γ point, dipole correction) then relaxed it for up to 12 steps, towards 0.12 eV/Å. Atoms tagged 0 stayed where the potentials put them, and those tagged 2 moved as one body. The undoped stacks' and crystalline oxides' values were calculated beforehand in the DFT code, with the same PAW files. A threshold shift is the vacuum step of a blank, which is the same stack with a layer of HfO₂, less this stack's. In trials with C alone, no chain of bonds joined the silica to the hafnia in 12 of 16 cells. The shift of such a cell is that of two separate faces with the oxide between them, and not of a bonded gate stack. About half of the carbon was free CO₂.", "check_against_measurements": "This method missed its check: for six elements, differences between mean shifts were 0.32 V off, where 0.25 was allowed and predicting no change gives 0.44. That supports a large change's direction, and not its size. The other quantities are unchecked. No measured shift was compared for C.", "limits": "There is no silicon channel, gate metal or fixed charge, and the layer was put at the interface by hand. The potentials have no explicit long-range electrostatics. PET-MAD's energies favour large dipoles more than r²SCAN's do, so it probably exaggerates differences between layers. The slab's free faces can set its gap. The melt's height is fixed by an assumed volume for each oxide, which the added thickness mostly repeats.", "note": "This is one small glass. Its step scatters from glass to glass by 0.6 to 1.2 V, depending on the layer, so only the mean of many is a prediction. A state's shares are as the DFT code divides it among the atoms, and another division would give other shares.", "zero_of_the_shifts": "The blank only adds HfO₂ to HfO₂, which should shift nothing, yet its vacuum step lies 0.26 ± 0.05 V from that of the stack with no layer, for an unknown cause. So the zero of these shifts is unsure by about that much, and those from the blank were mostly more negative than the measured ones.", "r2SCAN": {"vacuum_step_hafnia_less_silica_eV": 2.828, "slab_gap_eV": 1.237, "highest_filled_state_shares": {"Si": 0.0, "O": 0.95, "Hf": 0.05, "C": 0.0}, "lowest_empty_state_shares": {"Si": 0.28, "O": 0.63, "Hf": 0.0, "C": 0.09}, "threshold_shift_V": -4.66, "largest_force_left_eV_per_angstrom": 3.179, "dopants": {"C": {"effective_coordination_number": 1.87, "oxygen_bond_angstrom": 1.164, "share_of_its_oxygens_on_Si": 0.07, "share_of_its_oxygens_on_Hf": 0.07}}, "Si_O_Si_bridges": 47, "oxygens_on_one_Si": 3, "O_O_bonds": 1}, "structure_from_the_learned_potentials": {"cell_angstrom": [10.5, 10.5, 30.0], "elements": "Si O O O O Si O Si O O O O O O O O Si O O O O Si Si O Si Si Si Si O O O O O O O O O Si O O O Si Si O O O Si O Si Si Si Si O O Si O O O O O O O Si Si O O Si Si O Si O O Hf O O O Hf O O Hf O Hf Hf Hf O O O Hf Hf Hf O O O O O O O O O O O Hf O Hf Hf O O O Hf Hf O Hf O Hf O O O O O Hf Hf O O O O O Hf O O O O Hf Hf O Hf O O O O O O O Hf Hf O O O O C O C O O C C O O O C C O O C O O O O C", "tags": "111110011001101000000000011101110111111111001001100110110110101100000001212111111121211212121212122122221121111111212222212221112212211122221222111111111111111111111111", "positions_angstrom": [[1.69, 9.49, 11.233], [5.959, 3.696, 11.184], [8.722, 7.516, 12.585], [2.326, 7.982, 11.045], [4.072, 0.316, 10.093], [8.188, 0.898, 6.66], [1.486, 5.811, 5.012], [3.595, 1.106, 11.425], [0.028, 6.882, 10.856], [5.612, 6.841, 7.008], [10.018, 4.666, 8.271], [8.128, 3.312, 9.749], [7.965, 5.338, 11.424], [2.063, 1.444, 7.632], [8.765, 8.93, 10.256], [3.98, 1.221, 5.683], [5.26, 0.381, 6.254], [0.76, 6.857, 7.327], [5.217, 0.581, 7.854], [10.128, 4.132, 5.764], [8.543, 2.496, 6.987], [6.962, 6.324, 7.807], [1.515, 7.2, 5.921], [6.756, 0.891, 5.848], [4.861, 9.972, 8.962], [1.631, 6.5, 10.866], [9.426, 2.507, 10.204], [7.767, 3.73, 14.586], [9.312, 0.175, 5.686], [2.779, 2.545, 11.251], [5.911, 8.732, 13.778], [2.231, 5.321, 11.827], [3.102, 7.544, 6.134], [0.209, 9.271, 11.917], [4.93, 1.514, 12.278], [2.618, 10.485, 12.134], [6.269, 9.442, 9.615], [10.344, 3.666, 13.027], [1.454, 10.305, 9.84], [10.304, 1.7, 9.156], [6.59, 5.445, 9.168], [5.413, 3.05, 12.593], [1.259, 4.335, 5.725], [4.125, 8.691, 8.269], [1.813, 5.778, 9.446], [7.865, 5.227, 6.941], [2.407, 1.551, 6.001], [10.089, 5.259, 12.971], [8.604, 5.901, 12.798], [0.943, 5.465, 8.148], [9.067, 4.085, 7.02], [7.737, 9.144, 8.985], [6.557, 3.004, 13.738], [0.387, 9.993, 7.551], [9.645, 8.144, 11.38], [7.772, 5.316, 14.074], [1.448, 0.438, 5.305], [9.176, 3.043, 13.974], [4.078, 3.874, 13.055], [7.754, 7.709, 8.24], [10.165, 3.045, 11.495], [8.077, 10.421, 8.006], [7.109, 4.492, 10.364], [2.621, 3.811, 12.327], [0.643, 8.482, 5.368], [5.111, 9.277, 5.929], [0.287, 9.986, 5.928], [4.492, 8.036, 6.812], [2.027, 2.975, 5.268], [0.948, 0.635, 8.552], [1.867, 4.512, 7.228], [1.402, 3.393, 13.352], [8.49, 9.731, 23.45], [1.597, 0.835, 15.683], [4.609, 9.724, 24.936], [6.045, 2.737, 20.938], [10.118, 1.0, 20.793], [6.312, 0.934, 19.232], [8.234, 0.051, 13.107], [2.235, 6.225, 19.716], [3.518, 7.976, 19.379], [4.908, 7.98, 20.826], [0.655, 0.969, 24.547], [2.235, 9.729, 19.702], [7.375, 0.982, 23.167], [8.733, 6.23, 21.301], [8.734, 9.732, 21.306], [5.906, 0.977, 24.56], [7.477, 6.237, 19.665], [3.247, 6.215, 23.456], [3.491, 9.717, 21.314], [1.8, 9.717, 24.974], [5.31, 0.37, 16.188], [4.609, 6.218, 24.938], [3.498, 6.226, 21.318], [1.801, 6.214, 24.975], [1.072, 7.972, 19.318], [7.054, 6.23, 24.988], [1.804, 2.715, 24.974], [0.757, 6.21, 21.1], [4.659, 4.474, 22.972], [0.657, 7.967, 24.551], [4.655, 0.972, 22.975], [0.656, 4.467, 24.55], [2.238, 2.728, 19.762], [1.077, 1.017, 19.295], [4.612, 2.726, 24.929], [6.314, 4.547, 19.227], [7.501, 2.76, 19.382], [10.145, 7.976, 20.812], [7.662, 3.792, 16.205], [4.943, 0.997, 20.792], [3.518, 4.464, 19.372], [10.116, 4.454, 20.806], [9.902, 0.981, 22.963], [0.785, 2.725, 21.158], [9.906, 7.976, 22.967], [4.659, 7.966, 22.978], [9.859, 9.73, 24.921], [5.906, 4.477, 24.562], [8.492, 6.23, 23.456], [7.566, 2.637, 17.126], [7.377, 7.978, 23.17], [7.055, 2.728, 24.982], [7.052, 9.728, 24.98], [6.027, 9.744, 21.109], [4.941, 4.473, 20.791], [8.476, 1.111, 11.06], [2.128, 0.967, 23.159], [9.86, 6.225, 24.929], [1.069, 4.433, 19.306], [8.49, 2.731, 23.452], [3.245, 9.718, 23.457], [0.756, 9.739, 21.089], [7.485, 9.737, 19.672], [8.787, 7.994, 19.336], [9.904, 4.479, 22.966], [2.133, 7.965, 23.166], [7.377, 4.484, 23.172], [2.129, 4.466, 23.161], [8.741, 2.733, 21.209], [9.863, 2.727, 24.923], [5.908, 7.974, 24.565], [3.245, 2.718, 23.452], [8.786, 4.53, 19.306], [6.025, 6.223, 21.109], [3.521, 0.988, 19.371], [7.109, 9.77, 17.151], [5.718, 8.086, 12.833], [3.598, 3.14, 16.41], [4.276, 4.024, 16.089], [4.924, 4.919, 15.738], [1.258, 5.841, 16.282], [3.711, 7.51, 15.19], [1.748, 6.041, 17.271], [3.264, 7.259, 14.145], [7.576, 6.42, 17.244], [5.536, 7.434, 11.892], [1.872, 0.058, 16.485], [8.376, 0.579, 12.112], [4.142, 7.763, 16.234], [8.782, 0.932, 19.302], [6.204, 10.345, 16.686], [6.322, 7.987, 19.325], [2.155, 9.74, 17.266], [3.52, 2.723, 21.333], [8.944, 7.615, 15.809], [8.267, 7.031, 16.537]]}, "structure_after_r2SCAN": {"cell_angstrom": [10.5, 10.5, 30.0], "elements": "Si O O O O Si O Si O O O O O O O O Si O O O O Si Si O Si Si Si Si O O O O O O O O O Si O O O Si Si O O O Si O Si Si Si Si O O Si O O O O O O O Si Si O O Si Si O Si O O Hf O O O Hf O O Hf O Hf Hf Hf O O O Hf Hf Hf O O O O O O O O O O O Hf O Hf Hf O O O Hf Hf O Hf O Hf O O O O O Hf Hf O O O O O Hf O O O O Hf Hf O Hf O O O O O O O Hf Hf O O O O C O C O O C C O O O C C O O C O O O O C", "tags": "111110011001101000000000011101110111111111001001100110110110101100000001212111111121211212121212122122221121111111212222212221112212211122221222111111111111111111111111", "positions_angstrom": [[1.75, 9.561, 11.232], [6.014, 3.817, 11.152], [8.727, 7.609, 12.392], [2.408, 8.067, 11.013], [4.099, 0.339, 10.079], [8.188, 0.898, 6.66], [1.486, 5.811, 5.012], [3.626, 1.194, 11.392], [0.113, 7.037, 10.705], [5.612, 6.841, 7.008], [10.018, 4.666, 8.271], [8.116, 3.304, 9.672], [8.122, 5.492, 11.067], [2.063, 1.444, 7.632], [8.843, 9.061, 10.166], [3.98, 1.221, 5.683], [5.26, 0.381, 6.254], [0.76, 6.857, 7.327], [5.217, 0.581, 7.854], [10.128, 4.132, 5.764], [8.543, 2.496, 6.987], [6.962, 6.324, 7.807], [1.515, 7.2, 5.921], [6.756, 0.891, 5.848], [4.861, 9.972, 8.962], [1.692, 6.597, 10.809], [9.398, 2.512, 10.202], [7.741, 3.919, 14.531], [9.312, 0.175, 5.686], [2.79, 2.611, 11.18], [5.84, 8.843, 12.864], [2.273, 5.414, 11.752], [3.102, 7.544, 6.134], [0.263, 9.362, 11.881], [4.971, 1.625, 12.185], [2.654, 10.582, 12.112], [6.266, 9.42, 9.596], [10.34, 3.804, 12.952], [1.517, 10.319, 9.8], [10.29, 1.672, 9.162], [6.505, 5.411, 9.072], [5.439, 3.161, 12.548], [1.259, 4.335, 5.725], [4.125, 8.691, 8.269], [1.859, 5.823, 9.396], [7.865, 5.227, 6.941], [2.407, 1.551, 6.001], [10.122, 5.388, 12.751], [8.618, 5.985, 12.539], [0.943, 5.465, 8.148], [9.067, 4.085, 7.02], [7.741, 9.15, 8.976], [6.571, 3.093, 13.655], [0.387, 9.993, 7.551], [9.713, 8.255, 11.289], [7.648, 5.394, 13.624], [1.448, 0.438, 5.305], [9.16, 3.251, 13.87], [4.091, 3.974, 12.945], [7.754, 7.709, 8.24], [10.177, 3.115, 11.422], [8.077, 10.421, 8.006], [7.144, 4.534, 10.274], [2.636, 3.896, 12.255], [0.643, 8.482, 5.368], [5.111, 9.277, 5.929], [0.287, 9.986, 5.928], [4.492, 8.036, 6.812], [2.027, 2.975, 5.268], [0.948, 0.635, 8.552], [1.867, 4.512, 7.228], [1.4, 3.514, 13.247], [8.307, 10.1, 22.474], [0.644, 1.157, 15.028], [4.426, 10.093, 23.96], [5.859, 3.077, 20.051], [9.956, 1.346, 19.828], [6.104, 1.321, 18.251], [8.319, 0.291, 13.259], [2.042, 6.613, 18.74], [3.327, 8.331, 18.39], [4.722, 8.342, 19.851], [0.472, 1.339, 23.571], [2.057, 10.079, 18.718], [7.192, 1.351, 22.19], [8.56, 6.624, 20.307], [8.567, 10.094, 20.318], [5.723, 1.346, 23.584], [7.283, 6.583, 18.71], [3.064, 6.584, 22.48], [3.323, 10.073, 20.326], [1.617, 10.086, 23.998], [5.099, 1.042, 15.471], [4.426, 6.588, 23.961], [3.331, 6.595, 20.327], [1.618, 6.584, 23.998], [0.866, 8.338, 18.326], [6.871, 6.6, 24.012], [1.621, 3.085, 23.997], [0.582, 6.586, 20.137], [4.476, 4.844, 21.996], [0.474, 8.337, 23.575], [4.472, 1.341, 21.999], [0.473, 4.836, 23.574], [2.064, 3.065, 18.723], [0.872, 1.35, 18.279], [4.429, 3.096, 23.953], [6.124, 4.861, 18.298], [7.315, 3.085, 18.653], [9.956, 8.348, 19.842], [7.562, 4.607, 15.931], [4.723, 1.344, 19.837], [3.35, 4.861, 18.376], [9.962, 4.832, 19.856], [9.719, 1.351, 21.987], [0.592, 3.078, 20.146], [9.723, 8.345, 21.991], [4.476, 8.336, 22.002], [9.676, 10.1, 23.945], [5.723, 4.846, 23.586], [8.309, 6.6, 22.48], [7.611, 2.996, 16.051], [7.194, 8.348, 22.194], [6.872, 3.097, 24.006], [6.869, 10.098, 24.003], [5.845, 10.109, 20.143], [4.747, 4.839, 19.85], [8.433, 1.214, 11.142], [1.945, 1.336, 22.183], [9.678, 6.594, 23.953], [0.88, 4.81, 18.318], [8.307, 3.101, 22.475], [3.062, 10.087, 22.481], [0.587, 10.106, 20.128], [7.296, 10.088, 18.708], [8.608, 8.378, 18.342], [9.721, 4.848, 21.99], [1.95, 8.335, 22.19], [7.194, 4.853, 22.195], [1.946, 4.836, 22.184], [8.562, 3.08, 20.272], [9.68, 3.096, 23.947], [5.725, 8.344, 23.588], [3.062, 3.088, 22.476], [8.592, 4.862, 18.412], [5.853, 6.586, 20.144], [3.332, 1.317, 18.393], [6.935, 10.309, 16.16], [5.633, 7.94, 12.182], [2.911, 3.188, 16.175], [3.539, 4.165, 16.049], [4.162, 5.076, 15.69], [0.732, 5.939, 15.487], [3.797, 8.056, 14.792], [1.344, 6.245, 16.384], [3.032, 7.72, 13.941], [7.582, 7.104, 16.176], [5.434, 7.06, 11.473], [1.26, 0.388, 15.66], [8.4, 0.774, 12.247], [4.586, 8.394, 15.61], [8.58, 1.316, 18.359], [6.0, 10.948, 15.883], [6.127, 8.344, 18.344], [1.946, 10.074, 16.212], [3.332, 3.097, 20.31], [9.384, 8.46, 15.484], [8.512, 7.815, 15.922]]}, "run_times": ["melt and quench of 2 cells with the learned potential PET-MAD, 64 runs (168 atoms): 2,936 to 5,599 s each on 4 vCPUs (AMD EPYC).", "r²SCAN relaxation, 125 runs (168 atoms): 223 to 1,000 s each on 16 vCPUs (AMD EPYC, Intel Xeon).", "HSE06 single point, 3 runs (168 atoms): 396 to 629 s each on 16 vCPUs (AMD EPYC).", "r²SCAN relaxation (168 atoms): 431 s on 16 vCPUs (AMD EPYC)."]}